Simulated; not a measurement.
{"formula": "Nb2Co2GaBi", "space_group": "I-42d", "property": "Seebeck coefficient against doping and temperature", "of": {"carriers": "holes"}, "method": {"name": "Boltzmann equation at a constant relaxation time, on r²SCAN's bands with spin–orbit coupling", "program": "The DFT code and BoltzTraP2 26.3.1", "known_error": "In our only tests with gaps over 1 eV in r²SCAN, on three oxides and TiCoSb, whose gaps reach 2.2 eV, it fell short of all 14 measured coefficients, typically by a third."}, "notes": ["BoltzTraP2 interpolated the bands from 145 k-points that symmetry leaves distinct, and misses further points near the edges by about 2 meV.", "In an intermetallic compound of a transition metal, HSE06 can make the gap far too wide.", "Each mass is that of one parabolic band with as many holes and the same conductivity or Seebeck coefficient. Those are of the holes alone, and count the undoped crystal's own among them.", "The values without an axis are for grains of all orientations side by side.", "While one sign of carrier conducts, the coefficient depends on how the relaxation time changes with energy, and not on its length. The second set of values has scattering in proportion to the density of states, which in doped crystals missed measurements by more, nearly always falling short, and sometimes had the wrong sign.", "Doping only moves the Fermi level in the static crystal's bands, which is crude at 10²¹ per cm³. Phonon drag and polarons are left out, and whether the crystal can be so doped or so heated isn't calculated.", "The remaining notes are on the crystal's structure and ground state.", "r²SCAN puts the magnetic metals Cr, Fe and Co too low in energy beside many of their compounds, so one that has been made can seem unstable, most of all where that element is among its competing phases.", "In an intermetallic compound, boride, carbide or silicide of a transition metal, the gap in r²SCAN can be too wide as well as too narrow."], "caution": "Some of these results are doubtful; see the notes after them.", "values": {"net_doping_per_cm3": [1e+18, 1e+19, 1e+20, 1e+21], "seebeck_coefficient_microvolt_per_K": {"300 K": [590, 399, 250, 139], "600 K": [781, 583, 389, 211], "900 K": [230, 621, 446, 254]}, "seebeck_coefficient_with_scattering_by_density_of_states_microvolt_per_K": {"300 K": [431, 237, 68, 8], "600 K": [601, 404, 212, 62], "900 K": [203, 482, 304, 127]}, "seebeck_coefficient_by_axis_microvolt_per_K": {"a": {"300 K": [581, 390, 243, 140], "600 K": [780, 583, 389, 213], "900 K": [227, 622, 448, 256]}, "c": {"300 K": [624, 432, 274, 135], "600 K": [782, 585, 389, 204], "900 K": [241, 617, 442, 248]}}, "conductivity_over_relaxation_time_1e18_per_ohm_m_s": {"300 K": [0.027, 0.26, 2.3, 18], "600 K": [0.016, 0.16, 1.5, 14], "900 K": [0.028, 0.12, 1.1, 10]}, "conductivity_over_relaxation_time_by_axis_1e18_per_ohm_m_s": {"a": {"300 K": [0.032, 0.31, 2.7, 20], "600 K": [0.018, 0.18, 1.8, 15], "900 K": [0.032, 0.13, 1.3, 12]}, "c": {"300 K": [0.017, 0.17, 1.6, 14], "600 K": [0.011, 0.11, 1.1, 10], "900 K": [0.02, 0.082, 0.79, 7.4]}}, "undoped_seebeck_coefficient_microvolt_per_K": {"600 K": -34, "900 K": -112}, "undoped_seebeck_coefficient_with_scattering_by_density_of_states_microvolt_per_K": {"600 K": 205, "900 K": -86}, "undoped_seebeck_coefficient_by_axis_microvolt_per_K": {"a": {"600 K": -14, "900 K": -118}, "c": {"600 K": -92, "900 K": -93}}, "undoped_conductivity_over_relaxation_time_1e18_per_ohm_m_s": {"600 K": 0.00041, "900 K": 0.027}, "undoped_conductivity_over_relaxation_time_by_axis_1e18_per_ohm_m_s": {"a": {"600 K": 0.00046, "900 K": 0.031}, "c": {"600 K": 0.00032, "900 K": 0.019}}, "undoped_carriers_of_each_sign_per_cm3": {"600 K": 1.2e+16, "900 K": 1e+18}, "fermi_level_below_the_valence_band_top_eV": {"300 K": [-0.09, -0.03, 0.04, 0.12], "600 K": [-0.3, -0.18, -0.06, 0.07], "900 K": [-0.5, -0.36, -0.18, 0.01]}, "conductivity_mass_in_electron_masses": {"300 K": [1.1, 1.1, 1.2, 1.6], "600 K": [1.8, 1.8, 1.8, 2.1], "900 K": [2.5, 2.5, 2.5, 2.7]}, "seebeck_mass_in_electron_masses": {"300 K": [2.1, 2.2, 3.2, 5.5], "600 K": [4.6, 4.7, 4.8, 5.3], "900 K": [5.0, 5.0, 5.0, 5.0]}, "highest_power_factor_over_relaxation_time_1e10_W_per_m_K2_s": {"300 K": 35, "600 K": 61, "900 K": 67}, "doping_at_that_power_factor_per_cm3": {"300 K": 1e+21, "600 K": 1e+21, "900 K": 1e+21}, "seebeck_coefficient_at_that_power_factor_microvolt_per_K": {"300 K": 139, "600 K": 211, "900 K": 254}, "gap_of_these_bands_eV": 1.05}, "structure": {"cell": {"a": 5.888, "c": 11.726}, "sites": [["Nb", "8c", 0, 0, 0.2403], ["Co", "8d", 0.2376, 0.25, 0.125], ["Ga", "4a", 0, 0, 0], ["Bi", "4b", 0, 0, 0.5]], "relaxed_in": "r²SCAN", "starting_structure": "a calculated one from the Open Quantum Materials Database"}, "ground_state": {"method": "r²SCAN", "program": "dft", "energy_above_hull_meV_per_atom": 74, "magnetic_order": "none"}, "notes_on_the_results": {"notes": ["The undoped crystal's own electrons and holes change the coefficient by 10 μV/K or more up to 10¹⁹ per cm³ at 900 K, and the second set's often at heavier doping and lower temperature too. Those values hang on the gap, and on giving electrons and holes the same relaxation time. HSE06 gives these bands a gap of 1.25 eV.", "The bands have a gap of 1.05 eV, against a gap of 1.10 eV without spin–orbit coupling.", "Within 0.3 eV of their top, the valence bands have maxima at Γ (one valley), at Γ (one valley, 0.08 eV lower), at the zone-boundary point k = (0.5, 0.5, 0) (2 valleys, shared by 2 bands, 0.08 eV lower), at a point near k = (0.5, 0, 0) (4 valleys, in one spin–orbit branch, 0.09 eV lower) and further off at other points. Here k is in the reciprocal axes of the conventional cell. Valleys with a barrier of under 15 meV between them count as one. Where the coupling parts the spins, a valley that is named for a point may lie beside it.", "The undoped values hang on the gap, and the coefficient above all on the assumption that electrons and holes have the same relaxation time. At 600 K the two sets disagree even in its sign, so the bands alone don't settle it. At 600 K they hold only for a perfect crystal, since a real one's defects can outnumber so few carriers. At 300 K the gap is too wide for the sums to give them.", "The highest power factor is sought among the dopings of 10¹⁷ to 10²¹ per cm³ that give the coefficient the carriers' own sign, and leave the Fermi level within 0.5 eV of the gap. At 300, 600 and 900 K it is still rising at one of those limits."]}, "run_times": {"this_property": ["r²SCAN+SOC single point with band energies, 3 runs (12 atoms, 75 k-points): from 39 s (bands at 51 k-points) to 63 s (bands at 103 k-points) on 16 vCPUs (Intel Xeon), summing to 2.6 min.", "BoltzTraP2, band interpolation and Boltzmann transport (12 atoms, 40 bands, 145 irreducible k-points): 11 s on 4 vCPUs (AMD EPYC).", "BoltzTraP2, band interpolation and search for valleys (12 atoms, 40 bands, 145 irreducible k-points): 3 s on 4 vCPUs (AMD EPYC).", "Together these used 42 vCPU-minutes."]}}